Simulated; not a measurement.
{"title": "The resistivity that dilute Rh adds to CuAl2", "method": "Plane-wave PAW DFT in our DFT code, at 570 eV with a Fermi–Dirac smearing of 0.1 eV. In a small cell of 96 sites, r²SCAN relaxed each defect from one or more shaken starts with no symmetry, and the lowest end was searched for lower electronic and magnetic states in each functional but LAK, which is run without spin, and only where r²SCAN finds no moment. A moment that gains under 0.01 eV is dropped. That form, and up to two within 0.2 eV of it, were then relaxed with their symmetry held in a large cell of 192 sites at the crystal's own lattice, which chose between them. The resistivity is that of a lone defect in the infinite metal, to all orders in the large cell's self-consistent potential (on 3×3×3 k-points), and is averaged over its equivalent sites and orientations. One at.% is one defect for each 100 of the crystal's atoms. PBEsol, RPBE and LAK take the same structure, scaled to their own volume of the crystal. It's the cold, dilute limit, with no phonons, clusters or Kondo effect, and with no spin–orbit coupling unless that is named.", "our tests": "In our r²SCAN tests on about ten symmetric defects in six good metals, a denser mesh or a smearing of 0.04 eV changed the resistivity by at most 2%, and a cell of half the size by at most 4% (or 5% for one very weak scatterer). On 28 impurities' places, about twice as many fresh starts of the same kinds found nothing lower by more than about 0.01 eV, but other kinds of start often did. The functionals' spread is no bound on the error. Where H, B, C, N, O, F, P, S, Cl or Ar stands for a host atom, it was also searched from farther off that site. That found a lower form or pair at about one site in five, as their records say. Other guests had that search only in a few roomy hosts. About 600 of the searched sites also had a wider search in VASP, which led to a still lower form or pair at about 4% of them, so some of the rest probably have one too.", "lab check": "This method passed its lab check on elemental metals. The main method differed from the measured residual resistivities of 67 solutes and vacancies, in 12 elemental metals, by 30% on average, where our limit for passing is 35%. The 6 vacancies were off by a factor of 1.6 on average (5 too high), and the 12 solutes in cobalt by a factor of 1.6 on average (11 too low). The worst was a magnetic solute, too low by a factor of 4.9 in r²SCAN, but within a quarter in three other functionals. The main method differed from 6 less certain values, among them Ru's only two, by a factor of 2.3 on average. We found no measurement for Rh, Ir or a compound.", "host": {"formula": "CuAl2", "structure": "θ phase", "space group": "I4/mcm (140)", "a, b and c in r²SCAN, Å": [6.001, 6.001, 4.8]}, "defects": [{"defect": "Rh on the Cu site", "the added resistivity in the dilute limit, in µΩ·cm per at.%, as a mean over directions": {"r²SCAN": 3.62, "PBEsol": 3.32, "RPBE": 3.11, "LAK": 3.7}, "the methods' range, as % of their mean": 17, "that resistivity along each axis, in r²SCAN": {"a": 3.66, "c": 3.54}, "that resistivity from the small cell, in r²SCAN": {"relaxed": 3.57, "with the host's atoms left on their sites": 3.41}, "the relaxed defect, in r²SCAN": {"nearest atoms' distances from it, Å (and those of their sites in the perfect crystal)": ["2 Cu at 2.50 (2.40)", "8 Al at 2.54 (2.56)"], "largest move of a host atom, Å": 0.1, "swelling of the crystal at a fixed number of sites, Å³, from the stress": 3.3, "Bader charge, e": -3.81, "host atoms' median Bader charges, e": {"Cu": -2.11, "Al": 1.06}}, "search": {"starts": 1}}, {"defect": "Rh on the Al site", "the added resistivity in the dilute limit, in µΩ·cm per at.%, as a mean over directions": {"r²SCAN": 12.1, "PBEsol": 11.1, "RPBE": 10.5, "LAK": 12.5}, "the methods' range, as % of their mean": 17, "that resistivity along each axis, in r²SCAN": {"a": 12.8, "c": 10.6}, "that resistivity from the small cell, in r²SCAN": {"relaxed": 12.0, "with the host's atoms left on their sites": 13.0}, "the relaxed defect, in r²SCAN": {"nearest atoms' distances from it, Å (and those of their sites in the perfect crystal)": ["1 Al at 2.45 (2.45)", "4 Cu at 2.72 (2.64)", "2 Al at 2.75 (3.00)", "4 Al at 2.90 (2.97)", "2 Al at 3.05 (3.09)"], "largest move of a host atom, Å": 0.24, "distance from the site's middle, Å": 0.25, "swelling of the crystal at a fixed number of sites, Å³, from the stress": -4.9, "Bader charge, e": -1.52, "host atoms' median Bader charges, e": {"Cu": -2.11, "Al": 1.06}}, "search": {"starts": 1}, "doubts": ["Some of these results are doubtful; see the notes after them."], "notes_on_the_results": {"doubts": ["In r²SCAN it lies 0.4 eV above two separate defects, Rh on the Cu site and Cu on the Al site, so it's probably only metastable against parting into those."]}}], "where it sits": {"about": "Each place's energy over the lowest one's, in eV, with any host atom that it replaces returned to the crystal. Vibrations are left out, and this doesn't say how much dissolves. The energies depend on the host's chemical potentials, and are given at the two outer bounds, where one of its own point defects costs nothing. A compound that forms a second phase first can stop an eV or more short of either. A functional is left out if those defects lack it, or if in it they would form by themselves. A place that is lowest at both bounds is lowest at any composition, and otherwise these don't settle it.", "at the bound that is rich in Cu": {"on the Cu site": {"r²SCAN": 0.0, "PBEsol": 0.0, "RPBE": 0.0}, "on the Al site": {"r²SCAN": 0.43, "PBEsol": 0.48, "RPBE": 0.55}}, "at the bound that is rich in Al": {"on the Cu site": {"r²SCAN": 0.0, "PBEsol": 0.0, "RPBE": 0.0}, "on the Al site": {"r²SCAN": 1.76, "PBEsol": 1.82, "RPBE": 1.68}}, "halfway between those": {"on the Cu site": {"r²SCAN": 0.0, "PBEsol": 0.0, "RPBE": 0.0}, "on the Al site": {"r²SCAN": 1.09, "PBEsol": 1.15, "RPBE": 1.12}}}, "series": ["The resistivity of Rh in place of an atom in conductors for wiring", "The resistivity of foreign atoms on the Cu site of CuAl2", "The resistivity of foreign atoms on the Al site of CuAl2"], "structures, in r²SCAN": {"crystal": {"primitive vectors, Å": [[0.0, 0.0, -4.8004], [3.0007, -3.0007, -2.4002], [-3.0007, -3.0007, 2.4002]], "atoms, Å": ["Cu 0 0 -1.2001", "Cu 0 0 -3.6003", "Al 0.9557 -2.045 -2.4002", "Al -0.9557 -3.9564 -2.4002", "Al -0.9557 -2.045 0", "Al 0.9557 -3.9564 -4.8004"], "supercell, in primitive vectors": [[4, -2, 2], [2, -2, -2], [0, 2, -2]]}, "Rh on the Cu site": {"place in the crystal, Å": [0.0, 0.0, -1.2], "nearest atoms, from there": ["Rh 0 0 0", "Cu 0 0 -2.498", "Cu 0 0 2.498", "Al 0.943 -2.033 -1.205", "Al -0.943 -2.033 1.205", "Al 0.943 2.033 1.205", "Al 2.033 -0.943 1.205", "Al 2.033 0.943 -1.205", "Al -0.943 2.033 -1.205", "Al -2.033 0.943 1.205", "Al -2.033 -0.943 -1.205", "Cu -3.007 -3.007 0", "Cu 3.007 3.007 0", "Cu -3.007 3.007 0", "Cu 3.007 -3.007 0", "Al -0.958 -3.969 -1.2", "Al -3.969 0.958 -1.2", "Al 3.969 0.958 1.2", "Al 3.969 -0.958 -1.2", "Al 0.958 -3.969 1.2", "Al 0.958 3.969 -1.2", "Al -0.958 3.969 1.2", "Al -3.969 -0.958 1.2"]}, "Rh on the Al site": {"place in the crystal, Å": [0.956, -2.045, -2.4], "nearest atoms, from there": ["Rh -0.179 -0.179 0", "Al 0.983 0.983 2.208", "Al 0.983 0.983 -2.208", "Cu -1.008 2.12 1.19", "Cu -1.008 2.12 -1.19", "Cu 2.12 -1.008 -1.19", "Cu 2.12 -1.008 1.19", "Al -1.913 -1.913 0", "Al -1.879 0.024 2.339", "Al 0.024 -1.879 -2.339", "Al -1.879 0.024 -2.339", "Al 0.024 -1.879 2.339", "Al 1.062 -2.97 0", "Al -2.97 1.062 0", "Al 2.987 1.061 0", "Al 1.061 2.987 0", "Cu -0.95 2.054 -3.589", "Cu 2.054 -0.95 -3.589", "Cu -0.95 2.054 3.589", "Cu 2.054 -0.95 3.589", "Cu -0.963 -3.974 1.198", "Cu -0.963 -3.974 -1.198", "Cu -3.974 -0.963 1.198", "Cu -3.974 -0.963 -1.198", "Al 4.142 -1.927 0", "Al -1.927 4.142 0"]}}, "run_times": ["r²SCAN relaxation of the perfect crystal in our DFT code (6 atoms): 16 s on 8 vCPUs (AMD EPYC).", "r²SCAN relaxations from several starts, without symmetry, in our DFT code, 2 runs (96 atoms): 410 to 851 s each on 16 vCPUs (AMD EPYC, Intel Xeon 6975P-C).", "r²SCAN search for lower electronic states in our DFT code, 2 runs (96 atoms): 289 to 790 s each on 16 vCPUs (AMD EPYC, Intel Xeon Platinum 8488C).", "PBEsol stresses of the perfect crystal, for its volume, in our DFT code (6 atoms): 25 s on 8 vCPUs (AMD EPYC).", "PBEsol search for lower electronic states in our DFT code, 2 runs (96 atoms): 121 to 144 s each on 16 vCPUs (AMD EPYC).", "RPBE stresses of the perfect crystal, for its volume, in our DFT code (6 atoms): 25 s on 8 vCPUs (AMD EPYC).", "RPBE search for lower electronic states in our DFT code, 2 runs (96 atoms): 276 to 280 s each on 16 vCPUs (Intel Xeon 6975P-C).", "r²SCAN relaxation in our DFT code, 2 runs (192 atoms): 195 to 463 s each on 16 vCPUs (Intel Xeon 6975P-C).", "r²SCAN residual resistivity in our DFT code, 6 runs (96 to 192 atoms): 134 to 461 s each on 16 vCPUs (AMD EPYC, Intel Xeon, Intel Xeon 6975P-C, Intel Xeon Platinum 8375C).", "PBEsol residual resistivity in our DFT code, 2 runs (192 atoms): 475 to 592 s each on 16 vCPUs (Intel Xeon 6975P-C, Intel Xeon Platinum 8259CL).", "RPBE residual resistivity in our DFT code, 2 runs (192 atoms): 191 to 313 s each on 16 vCPUs (AMD EPYC, Intel Xeon 6975P-C).", "LAK stresses of the perfect crystal, for its volume, in our DFT code (6 atoms): 29 s on 8 vCPUs (AMD EPYC).", "LAK residual resistivity in our DFT code, 2 runs (192 atoms): 375 to 843 s each on 16 vCPUs (Intel Xeon).", "r²SCAN single point on the perfect supercell in our DFT code, 2 runs (96 to 192 atoms): 13 to 20 s each on 16 vCPUs (AMD EPYC).", "PBEsol single point on the perfect supercell in our DFT code (192 atoms): 22 s on 16 vCPUs (AMD EPYC).", "RPBE single point on the perfect supercell in our DFT code (192 atoms): 16 s on 16 vCPUs (AMD EPYC).", "r²SCAN stresses of the perfect crystal, for its volume, in our DFT code (6 atoms): 40 s on 8 vCPUs (AMD EPYC)."]}